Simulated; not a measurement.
{"formula": "EuGe2O5", "space_group": "C2/c", "property": "Mössbauer parameters", "of": {"nucleus": "151Eu"}, "method": {"name": "r²SCAN", "program": "dft", "known_error": "In our tests its isomer shifts missed 26 measured ones by 1.3 mm/s on average, of a range of 14."}, "notes": ["The parameters are for atoms at rest. Velocities are for the γ ray of 21.54 keV. The coupling is eQVzz, for the ground level's tabulated quadrupole moment Q of +903 mb (Stone, IAEA, INDC(NDS)-0833, 2021).", "The isomer shift is against EuF₃, from the density at the nucleus by a straight line that is fitted to the measured shifts of 26 sites. It spreads the shifts of Eu(II) about half as widely again as they are measured. For Eu(III) it has held only in oxides and a fluoride. Beside Cl and Br, r²SCAN left that ion partly divalent, and its shift 4 mm/s too low. We haven't compared this nucleus's calculated couplings with measured ones.", "Spin–orbit coupling is left out, which can move the gradients at and beside Eu. In our tests it moved some heavy elements' by next to nothing, and Bi's in Bi₂Se₃ by over half.", "The gradients are those of the magnetic state, whose order, uneven filling of the orbitals or slight distortion can give a site a gradient or an asymmetry that the structure's symmetry forbids.", "In a metal, Eu that is really trivalent or of intermediate valence can come out too nearly divalent, with a shift that is several mm/s too low.", "The remaining notes are on the crystal's structure and ground state.", "r²SCAN puts Eu's filled 4f levels too high, which narrows the gap of a compound of divalent Eu or closes it, and its volume can be 5% too small.", "Without a U, r²SCAN can turn an insulating oxide or halide with moments into a metal.", "r²SCAN can choose the wrong magnetic order in a metal."], "caution": "The crystal's structure or ground state is in some doubt; see the notes after the results.", "structure": {"cell": {"a": 6.699, "b": 9.022, "c": 6.939, "beta": 112.45}, "sites": [["Eu", "4e", 0, 0.3336, 0.25], ["Ge", "4a", 0, 0, 0], ["Ge", "4e", 0, 0.6881, 0.25], ["O", "4e", 0, 0.0646, 0.25], ["O", "8f", 0.1009, 0.1988, 0.6001], ["O", "8f", 0.1946, 0.4317, 0.926]], "relaxed_in": "r²SCAN", "starting_structure": "a guess, made by putting other elements into another crystal's structure, and relaxing or resizing it with learned potentials"}, "values": {"sites": {"Eu": {"isomer_shift_mm_per_s": -11.3, "quadrupole_coupling_mm_per_s": 28.36, "Vzz_1e21_V_per_m2": 22.6, "asymmetry": 0.17, "Vzz_axis": "at 90° to its shortest bond (to O)"}}}, "ground_state": {"method": "r²SCAN", "program": "dft", "energy_above_hull_meV_per_atom": 20, "magnetic_order": "ferromagnetic", "kind_of_order_is_decided_in_this_method": false}, "notes_on_the_results": {"notes": ["No hyperfine field is given, since in our tests at Eu and Gd its contact part was 3 to 8 times the whole measured field.", "The remaining notes are on the crystal's structure and ground state.", "Going by its formulas, the lowest mixture of competing phases holds more trivalent Eu than the crystal does. r²SCAN binds that ion too weakly, and so puts the crystal too low against that mixture.", "The magnetic order is undecided, since the lowest states are too close to rank with confidence."]}, "run_times": {"this_property": ["r²SCAN single point with electric field gradients, 2 runs (16 atoms, spin-polarised): 76 s (504 k-points) and 3.2 min (1,152 k-points) on 16 vCPUs (Intel Xeon)."]}}